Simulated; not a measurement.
{"formula": "Pb5Zr3Ti2O15", "space_group": "R3m", "property": "spin–orbit splittings at the band edges", "method": {"name": "r²SCAN with spin–orbit coupling", "program": "dft", "known_error": "In our tests on 11 semiconductors with no atom heavier than tellurium, r²SCAN's split-off energies were typically 5% under the measured ones (in Carrier and Wei, arXiv:cond-mat/0403409), while its gaps are usually too narrow, and its spin splittings have had only one test against measurement (Sakano et al., arXiv:1205.3005)."}, "notes": ["The bands, and so the gap, were made self-consistent with spin–orbit coupling, with no atom moved.", "Coordinates of k are in the reciprocal axes of the conventional cell.", "The remaining notes are on the crystal's structure and ground state.", "In a wide-gap oxide of Ti, V, Nb, Ta, Mo or W, the gap in r²SCAN is typically 0 to 15% below the measured edge of absorption, by our tests.", "With spin–orbit coupling a gap in r²SCAN is usually too narrow, so it needn't be nearer the real one than the gap without."], "structure": {"cell": {"a": 5.77, "c": 35.955}, "sites": [["Pb", "3a", 0, 0, 0], ["Pb", "3a", 0, 0, 0.1932], ["Pb", "3a", 0, 0, 0.3977], ["Pb", "3a", 0, 0, 0.5971], ["Pb", "3a", 0, 0, 0.7919], ["Zr", "3a", 0, 0, 0.2868], ["Zr", "3a", 0, 0, 0.6895], ["Zr", "3a", 0, 0, 0.8849], ["Ti", "3a", 0, 0, 0.0899], ["Ti", "3a", 0, 0, 0.487], ["O", "9b", 0.1657, 0.8343, 0.511], ["O", "9b", 0.1689, 0.8311, 0.1141], ["O", "9b", 0.1742, 0.8258, 0.9124], ["O", "9b", 0.1749, 0.8251, 0.315], ["O", "9b", 0.177, 0.823, 0.7174]], "relaxed_in": "r²SCAN", "starting_structure": "a calculated one from the Materials Project"}, "values": {"r²SCAN_gap_without_the_coupling_eV": 3.08, "r²SCAN_gap_with_the_coupling_eV": 2.96, "valence_top_at": "near k = (0.49, 0, 0.52)", "conduction_bottom_at": "near k = (0.49, 0, 0.52)", "valence_spin_splitting_meV": 9, "valence_spin_splitting_coefficient_α_eV_Å": 0.35, "conduction_spin_splitting_meV": 9, "conduction_spin_splitting_coefficient_α_eV_Å": 0.23}, "ground_state": {"method": "r²SCAN", "program": "dft", "energy_above_hull_meV_per_atom": 38, "magnetic_order": "none"}, "notes_on_the_results": {"notes": ["Without the coupling, neither edge is a threefold level that lies clear of the other bands, so no split-off energy is given.", "Spins at the valence edge: the band's two branches lie 9.4 meV apart. The edge lies 0.014 Å⁻¹ from the zone-boundary point k = (0.5, 0, 0.5), where time reversal makes them meet, and 2.6 meV higher than the band there. Near that point they part by 2αk, with a linear coefficient α of 0.35 eV Å roughly along [2 1 0], 0.09 along [0 1 0], and next to nothing at right angles to both. The spins keep mostly to one axis, along [0 1 0]. Their component along it makes up 94% of their squared length, with each direction of k weighted by its splitting squared. The points that are equivalent to it, or nearly, have other axes, and over them all the share is 49%. Rashba's pattern makes up 74% of the spins' squared length, with the same weights.", "Spins at the conduction edge: the band's two branches lie 9.1 meV apart. The edge lies 0.026 Å⁻¹ from the zone-boundary point k = (0.5, 0, 0.5), where time reversal makes them meet, and 2.1 meV lower than the band there. Near that point they part by 2αk, with a linear coefficient α of 0.23 eV Å along [0 1 0], 0.19 roughly along [2 1 0], and next to nothing at right angles to both. The spins mix Rashba's pattern with Dresselhaus's. Their component along any one axis makes up at most 58% of their squared length, with each direction of k weighted by its splitting squared. The points that are equivalent to it, or nearly, have other axes, and over them all the share is 41%. Rashba's pattern makes up 15% of the spins' squared length, with the same weights.", "The remaining notes are on the crystal's structure and ground state.", "Another structure of this formula, one from the Materials Project in space group Cm, lies 7 meV per atom below the crystal."]}, "run_times": {"this_property": ["r²SCAN+SOC single point with band energies (25 atoms, 32 k-points, with a search for the band edges over many further k-points): 90 s on 16 vCPUs (AMD EPYC)."]}}